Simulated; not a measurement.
{"formula": "Cu2GeF8", "space_group": "C2/m", "property": "magnetic ground state among collinear orders", "method": {"name": "r²SCAN+U+rVV10 (U = 3 eV on Cu)", "program": "dft", "known_error": "It can choose the wrong order, or give one to a crystal that really has none, and on three antiferromagnets of divalent Cu in our tests, r²SCAN with a U made the strongest coupling 1.3 to 1.9 times the measured one. Its competing phases and elements may have used one too. Put on one zero, their energies agreed within 0.13 meV per atom in nine of ten, but about one magnetic run in fifty ended in another state."}, "notes": ["The moments are spins alone, and a site's is that within a sphere whose radius is about 0.4 of its atom's shortest bond.", "A label such as F2 counts that element's sites, in the structure's order.", "In our tests on five chlorides and bromides, the gap in r²SCAN with a U was up to 1.5 eV too narrow. We have tested no fluoride, whose gap may be several eV too narrow."], "caution": "Some of these results are doubtful; see the notes after them.", "values": {"magnetic_order": "antiferromagnetic", "kind_of_order_is_decided_in_this_method": true, "net_moment_μB_per_formula_unit": 0.0, "site_moments_μB": {"Cu": [0.79, -0.79], "F2": [0.13, -0.13]}, "list_of_orders": [{"order": "the ground state's order (spins opposed in none of the Cu–Cu pairs at 2.87 Å, none at 3.71 Å and all at 4.65 Å)", "energy_meV_per_magnetic_atom": -0.9}, {"order": "spins opposed in none of the Cu–Cu pairs at 2.87 Å, all at 3.71 Å and all at 4.65 Å", "energy_meV_per_magnetic_atom": -0.9}, {"order": "spins opposed in none of the Cu–Cu pairs at 2.87 Å, half at 3.71 Å and all at 4.65 Å", "energy_meV_per_magnetic_atom": -0.9}, {"order": "spins opposed in none of the Cu–Cu pairs at 2.87 Å, half at 3.71 Å and none at 4.65 Å", "energy_meV_per_magnetic_atom": 0.0}, {"order": "parallel spins", "energy_meV_per_magnetic_atom": 0}, {"order": "spins opposed in all of the Cu–Cu pairs at 2.87 Å, none at 3.71 Å and all at 4.65 Å", "energy_meV_per_magnetic_atom": 2.8}]}, "structure": {"cell": {"a": 7.84, "b": 7.089, "c": 4.697, "beta": 103.6}, "sites": [["Cu", "4i", 0.3218, 0, 0.528], ["Ge", "2a", 0, 0, 0], ["F", "4i", 0.1624, 0, 0.7821], ["F", "4i", 0.4439, 0, 0.2352], ["F", "8j", 0.1267, 0.1723, 0.2417]], "relaxed_in": "r²SCAN+U+rVV10 (U = 3 eV on Cu)", "starting_structure": "a calculated one from the Alexandria database"}, "ground_state": {"method": "r²SCAN+U+rVV10", "program": "dft", "energy_above_hull_meV_per_atom": 86}, "notes_on_the_results": {"notes": ["By their coarse meshes of k-points, the list's energies can be several meV off.", "Spins are parallel out to 3.71 Å, and opposed in all of the Cu–Cu pairs at 4.65 Å and in all at 4.70 Å. The spins form alternating (001) layers, 4.6 Å apart.", "This is the lowest state found from 19 collinear starts. The list's distances and energies, per Cu, are from rougher runs with fewer k-points, on the structure relaxed from parallel spins. With the two compared states relaxed and with the full k-points, this state lies 0.9 meV per Cu below parallel spins. The list leaves out further states, from +0.1 up.", "The electrons with a U may settle in several states, and this is the lowest that a search found in this cell."]}}